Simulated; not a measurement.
{"formula": "SrMgSn2Cl8", "space_group": "P2/m", "property": "Mössbauer parameters", "of": {"nucleus": "119Sn"}, "method": {"name": "r²SCAN+rVV10", "program": "dft", "known_error": "In our tests its isomer shifts missed 27 measured ones by 0.12 mm/s on average, and its splittings were typically a quarter off, and too large for tin(II)."}, "notes": ["The parameters are for atoms at rest. Velocities are for the γ ray of 23.87 keV. The splitting has the sign of eQVzz, for the excited level's tabulated quadrupole moment Q of −132 mb (Stone, IAEA, INDC(NDS)-0833, 2021).", "The isomer shift is against CaSnO₃ or SnO₂, from the density at the nucleus by a straight line that is fitted to the measured shifts of 27 sites. How well it ranks similar crystals hasn't been tested.", "Spin–orbit coupling is left out, which can move the gradients at and beside Sn. In our tests it moved some heavy elements' by next to nothing, and Bi's in Bi₂Se₃ by over half.", "The remaining notes are on the crystal's structure and ground state.", "The gap of a halide in r²SCAN+rVV10 is typically 25 to 35% too narrow, by our tests."], "values": {"sites": {"Sn": {"isomer_shift_mm_per_s": 4.41, "quadrupole_splitting_mm_per_s": -0.11, "Vzz_1e21_V_per_m2": 1.21, "asymmetry": 0.8, "Vzz_axis": "at 64° to its shortest bond (to Cl)"}}}, "structure": {"cell": {"a": 6.26, "b": 8.306, "c": 6.488, "beta": 90.41}, "sites": [["Sr", "1a", 0, 0, 0], ["Mg", "1b", 0, 0.5, 0], ["Sn", "2l", 0.5, 0.2649, 0.5], ["Cl", "2m", 0.2573, 0, 0.6377], ["Cl", "2n", 0.2249, 0.5, 0.677], ["Cl", "4o", 0.2338, 0.2789, 0.144]], "relaxed_in": "r²SCAN+rVV10", "starting_structure": "a calculated one from the Alexandria database"}, "ground_state": {"method": "r²SCAN+rVV10", "program": "dft", "energy_above_hull_meV_per_atom": 84, "magnetic_order": "none"}, "notes_on_the_results": {"notes": ["By Löwdin's projections, Sn's valence shell holds 1.96 s and 1.26 p electrons, of which the p orbital along the axis of Vzz holds 0.41 electrons, and the two across it 0.43 each on average. These counts move charge from anions to cations, so they compare only between sites with like neighbours, and to about 0.03 electron. In our tests an imbalance of under 0.2 electron followed the gradient poorly. In a few test crystals an s electron was worth about +3.6 mm/s of shift, and a p electron −0.4."]}, "run_times": {"this_property": ["r²SCAN+rVV10 single point with electric field gradients (12 atoms, 108 k-points): 13 s on 16 vCPUs (Intel Xeon).", "r²SCAN+rVV10 single point (12 atoms, 108 k-points): 12 s on 16 vCPUs (Intel Xeon).", "Together these used 6.7 vCPU-minutes."]}}